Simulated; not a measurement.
{"material": "Y₃Ge₅ on AlN(000-1)", "family": "contacts to nitride semiconductors", "design": {"semiconductor": "AlN", "face": "(000-1)", "contact": "Y3Ge5"}, "name": "Y₃Ge₅ on AlN(000-1)", "semiconductor": "AlN", "semiconductor_face": "(000-1)", "contact": "Y3Ge5", "contact_structure": "AlB₂ type with ordered vacancies", "contact_space_group": "P-62m", "spin": "none, so any magnetic order is left out", "terminating_element": null, "segregated_element": null, "method": "Periodic cells of alternating semiconductor and contact, each with two interfaces and its own orientation of the contact, which takes the strain. The learned potential PET-MAD chose each cell's endings and arrangement. Our DFT code then relaxed all but the semiconductor's middle in r²SCAN (PAW, 480 eV). A barrier joins r²SCAN's Fermi level to the bulk's HSE06 band edges through the electrostatic potential in that middle, with spin–orbit coupling in the valence edge. It is the named face's, and the interface energy is the mean of that face's and the opposite one's. The interface energy is against the bulk semiconductor and the strained contact, whose strain energy is the learned potential's, at the chemical potentials given, which are in the middle of any range that is left free, and against the pure element for any added atoms. That with no reservoir has each cell at the potentials that favour it least, of those that the two crystals allow. A relaxation has settled once its forces are under 0.12 eV/Å and the next step promises under 0.03 eV, or once they are under 0.35 eV/Å and two steps have gained under 0.03 eV.", "check_against_measurements": {"summary": "This method failed its comparison with measurements on such contacts. Against published electron barriers of 13 contacts on GaN and AlN, it was 1.16 eV off (root mean square), though studies of n-type and p-type layers differ by more than that among themselves. Within one study, the difference between two contacts was 1.00 eV off, which is worse than the 0.42 eV of predicting none. AlGaN₂, BN, most compounds and interface energies are unchecked. That comparison came before the search was made to favour stoichiometric faces, and a rerun of most of its cases was still worse than predicting none. The calculated gaps of GaN and AlN are 3.15 and 5.61 eV, against a measured 3.43 (Liu et al., MRS Proceedings) and 6.02 (Physical Review B 82, 075208, 2010). So these values are this method's, and aren't known to be a real contact's.", "properties": {}}, "notes": ["on this polar face the barrier is rough, as the potential's slope in the semiconductor's middle is followed in a straight line to the face", "every interface is clean and at 0 K; the search lets the outer 3 to 4 Å of each crystal mix, which for a reactive metal can take up most or all of the contact, as that may be only 11 Å thick", "the search is short and can miss the lowest arrangement, and the barriers have no image lowering or band bending", "the k-mesh is shifted to leave out the zone's centre, so states at a band's very edge aren't sampled; a negative barrier means that the Fermi level lies in the band, and its size is rough", "VASP supplied the band edges' small steps from the k-mesh to the true extrema, and the spin–orbit shift", "in choosing the cells, any more or less N than a stoichiometric face has was priced at whichever end of the semiconductor's range of chemical potentials favours it least", "the search could add or remove outer atoms, so the element that meets the contact needn't be the one that usually ends this face"], "electron_barrier_eV": 2.52, "hole_barrier_eV": 3.09, "hse06_band_gap_eV": 5.61, "interface_energy_J_per_m2": 1.52, "interface_energy_with_no_reservoir_J_per_m2": 1.88, "values_are": "means over the cells", "cells_without_a_result": 0, "barrier_standard_error_eV": 0.36, "barrier_standard_error_is": "from these cells' scatter", "chemical_potentials_against_the_elements_eV": {"Al": -1.63, "N": -1.63, "Y": -1.02, "Ge": -0.61}, "cells": [{"contact_face": "(11-21)", "contact_strains_percent": [4.0, -0.6], "area_angstrom2": 66.8, "formula": "Al72Ge26N72Y19", "electron_barrier_eV": 2.88, "hole_barrier_eV": 2.73, "interface_energy_J_per_m2": 1.42, "rough_electron_barrier_at_the_opposite_face_eV": 2.0, "k_mesh": [4, 4, 1], "largest_force_eV_per_angstrom": 0.056, "relaxation_settled": true, "thickest_mixed_layer_angstrom": 0.0, "contact_atoms": 45, "contact_atoms_over_3.6_angstrom_from_the_semiconductors": 32, "structure_from_the_learned_potential": {"lattice_angstrom": [[6.212, 5.38, 0.0], [-6.212, 5.38, 0.0], [-0.339, -0.815, 38.556]], "species": ["Ge", "Ge", "Y", "Y", "Y", "Ge", "Ge", "Y", "Y", "Y", "Ge", "Ge", "Ge", "Ge", "Al", "Al", "Al", "Al", "Al", "Al", "Al", "Al", "N", "N", "N", "N", "N", "N", "N", "N", "Al", "Al", "Al", "Al", "Al", "Al", "Al", "Al", "N", "N", "N", "N", "N", "N", "N", "N", "Al", "Al", "Al", "Al", "Al", "Al", "Al", "Al", "N", "N", "N", "N", "N", "N", "N", "N", "Al", "Al", "Al", "Al", "Al", "Al", "Al", "Al", "N", "N", "N", "N", "N", "N", "N", "N", "Al", "Al", "Al", "Al", "Al", "Al", "Al", "Al", "N", "N", "N", "N", "N", "N", "N", "N", "Al", "Al", "Al", "Al", "Al", "Al", "Al", "Al", "N", "N", "N", "N", "N", "N", "N", "N", "Al", "Al", "Al", "Al", "Al", "Al", "Al", "Al", "N", "N", "N", "N", "N", "N", "N", "N", "Al", "Al", "Al", "Al", "Al", "Al", "Al", "Al", "N", "N", "N", "N", "N", "N", "N", "N", "Al", "Al", "Al", "Al", "Al", "Al", "Al", "Al", "N", "N", "N", "N", "N", "N", "N", "N", "Y", "Y", "Y", "Y", "Ge", "Ge", "Ge", "Ge", "Ge", "Y", "Y", "Y", "Ge", "Ge", "Ge", "Ge", "Ge", "Y", "Y", "Y", "Ge", "Ge", "Ge", "Ge", "Ge", "Y", "Y", "Y", "Ge", "Ge", "Ge"], "cartesian_positions_angstrom": [[-0.407, 1.087, -15.905], [-2.701, 6.462, -15.905], [-4.658, 4.098, -15.595], [-0.594, 4.111, -15.476], [3.702, 4.112, -15.483], [3.509, 7.323, -14.928], [-0.401, 7.32, -14.933], [-0.574, 1.07, -13.053], [-2.534, 6.445, -13.055], [1.553, 6.218, -12.99], [1.554, 3.143, -12.999], [-0.826, 4.061, -12.518], [3.944, 4.058, -12.522], [-4.661, 4.362, -12.427], [-0.072, 5.325, -10.301], [3.182, 5.324, -10.303], [1.555, 8.162, -10.297], [-3.206, 5.291, -10.242], [0.102, 10.671, -10.238], [1.554, 2.693, -10.215], [-1.612, 8.134, -10.219], [-1.49, 2.754, -10.214], [1.555, 6.277, -9.934], [-1.618, 6.287, -9.78], [4.727, 6.287, -9.781], [-0.028, 8.915, -9.604], [-3.075, 3.536, -9.603], [-4.658, 6.298, -9.595], [3.064, 3.596, -9.578], [0.045, 3.596, -9.575], [1.553, 6.284, -7.812], [-1.576, 6.282, -7.776], [4.682, 6.282, -7.775], [-0.01, 8.949, -7.71], [-3.095, 3.57, -7.71], [-4.658, 6.284, -7.699], [3.091, 3.588, -7.695], [0.016, 3.588, -7.694], [3.105, 5.409, -7.225], [0.001, 5.41, -7.225], [1.554, 8.048, -7.193], [-3.098, 5.371, -7.175], [-0.006, 10.75, -7.176], [-1.539, 2.676, -7.169], [-1.566, 8.055, -7.169], [1.554, 2.689, -7.123], [-3.101, 5.377, -5.256], [-1.555, 8.063, -5.256], [-1.549, 2.684, -5.255], [0.001, 5.392, -5.276], [1.554, 8.059, -5.266], [-0.003, -0.003, -5.256], [1.554, 2.691, -5.232], [3.106, 5.392, -5.276], [-4.659, 6.27, -4.688], [3.11, 3.598, -4.695], [-3.108, 3.58, -4.697], [-1.551, 6.273, -4.69], [0.002, 8.96, -4.697], [4.658, 6.273, -4.69], [-0.004, 3.598, -4.695], [1.553, 6.272, -4.695], [-4.659, 6.276, -2.781], [3.106, 3.586, -2.781], [-3.106, 3.586, -2.781], [-1.553, 6.276, -2.781], [0.0, 8.966, -2.781], [4.659, 6.276, -2.781], [0.0, 3.586, -2.781], [1.553, 6.276, -2.781], [-3.106, 5.38, -2.193], [-1.553, 8.069, -2.193], [-1.553, 2.69, -2.193], [0.0, 5.38, -2.193], [1.553, 8.069, -2.193], [0.0, 0.0, -2.193], [1.553, 2.69, -2.193], [3.106, 5.38, -2.193], [-3.106, 5.38, -0.294], [-1.553, 8.069, -0.294], [-1.553, 2.69, -0.294], [0.0, 5.38, -0.294], [1.553, 8.069, -0.294], [0.0, 0.0, -0.294], [1.553, 2.69, -0.294], [3.106, 5.38, -0.294], [-4.659, 6.276, 0.294], [3.106, 3.586, 0.294], [-3.106, 3.586, 0.294], [-1.553, 6.276, 0.294], [0.0, 8.966, 0.294], [4.659, 6.276, 0.294], [0.0, 3.586, 0.294], [1.553, 6.276, 0.294], [-4.659, 6.276, 2.193], [3.106, 3.586, 2.193], [-3.106, 3.586, 2.193], [-1.553, 6.276, 2.193], [0.0, 8.966, 2.193], [4.659, 6.276, 2.193], [0.0, 3.586, 2.193], [1.553, 6.276, 2.193], [-3.106, 5.38, 2.781], [-1.553, 8.069, 2.781], [-1.553, 2.69, 2.781], [0.0, 5.38, 2.781], [1.553, 8.069, 2.781], [0.0, 0.0, 2.781], [1.553, 2.69, 2.781], [3.106, 5.38, 2.781], [-3.102, 5.386, 4.68], [-1.551, 8.065, 4.678], [-1.553, 2.697, 4.669], [-0.006, 5.374, 4.675], [1.552, 8.073, 4.682], [0.003, -0.0, 4.674], [1.554, 2.69, 4.674], [3.109, 5.372, 4.674], [-4.659, 6.282, 5.282], [3.106, 3.574, 5.286], [-3.101, 3.594, 5.281], [-1.55, 6.275, 5.294], [-0.008, 8.969, 5.284], [4.662, 6.286, 5.257], [0.001, 3.579, 5.293], [1.55, 6.266, 5.248], [1.548, 6.254, 7.12], [4.668, 6.302, 7.129], [-4.661, 6.293, 7.167], [-3.112, 3.604, 7.173], [3.126, 3.562, 7.181], [-0.018, 8.957, 7.184], [-0.003, 3.576, 7.186], [-1.55, 6.286, 7.196], [3.13, 5.382, 7.693], [1.554, 8.041, 7.696], [-0.007, 0.021, 7.752], [0.006, 5.36, 7.775], [-3.122, 5.407, 7.785], [-1.563, 2.694, 7.811], [-1.553, 8.06, 7.835], [1.553, 2.694, 7.837], [3.125, 5.401, 9.532], [1.555, 7.956, 9.552], [6.175, 5.364, 9.61], [0.059, 5.366, 9.658], [-3.113, 5.43, 9.672], [-1.665, 2.734, 9.705], [1.623, 2.744, 9.726], [-1.519, 8.059, 9.808], [0.084, 8.967, 10.188], [-3.223, 3.642, 10.222], [1.618, 6.212, 10.246], [3.143, 3.674, 10.319], [-1.522, 6.214, 10.329], [4.671, 6.279, 10.398], [-0.044, 3.565, 10.435], [-4.728, 6.27, 10.455], [1.458, 9.466, 11.915], [-0.016, 1.914, 11.985], [3.258, 5.018, 12.269], [-1.121, 5.277, 12.413], [-0.986, 8.126, 13.124], [-2.627, 2.608, 13.204], [1.112, 4.046, 14.202], [-0.428, 10.044, 14.542], [-3.278, 4.528, 14.678], [1.219, 7.336, 14.971], [-2.842, 7.448, 15.246], [-1.012, 2.054, 15.449], [-0.857, 5.055, 15.599], [3.254, 5.02, 15.54], [-4.988, 6.358, 17.133], [-0.352, 6.758, 17.469], [2.804, 6.693, 17.455], [1.203, 4.139, 17.671], [-0.996, 9.685, 17.775], [-2.827, 4.282, 17.792], [-0.864, 1.913, 18.362], [-2.896, 7.289, 18.276], [1.207, 8.471, 19.608], [-0.212, 3.57, 20.233], [2.721, 3.54, 20.184], [-4.985, 6.292, 20.345], [-0.935, 6.445, 20.453], [3.348, 6.436, 20.464], [-0.906, 9.412, 20.762], [-2.855, 4.024, 20.763], [1.212, 5.328, 22.354]]}, "structure_relaxed_in_r2scan": {"lattice_angstrom": [[6.212, 5.38, 0.0], [-6.212, 5.38, 0.0], [-0.3, -0.882, 38.586]], "species": ["Ge", "Ge", "Y", "Y", "Y", "Ge", "Ge", "Y", "Y", "Y", "Ge", "Ge", "Ge", "Ge", "Al", "Al", "Al", "Al", "Al", "Al", "Al", "Al", "N", "N", "N", "N", "N", "N", "N", "N", "Al", "Al", "Al", "Al", "Al", "Al", "Al", "Al", "N", "N", "N", "N", "N", "N", "N", "N", "Al", "Al", "Al", "Al", "Al", "Al", "Al", "Al", "N", "N", "N", "N", "N", "N", "N", "N", "Al", "Al", "Al", "Al", "Al", "Al", "Al", "Al", "N", "N", "N", "N", "N", "N", "N", "N", "Al", "Al", "Al", "Al", "Al", "Al", "Al", "Al", "N", "N", "N", "N", "N", "N", "N", "N", "Al", "Al", "Al", "Al", "Al", "Al", "Al", "Al", "N", "N", "N", "N", "N", "N", "N", "N", "Al", "Al", "Al", "Al", "Al", "Al", "Al", "Al", "N", "N", "N", "N", "N", "N", "N", "N", "Al", "Al", "Al", "Al", "Al", "Al", "Al", "Al", "N", "N", "N", "N", "N", "N", "N", "N", "Al", "Al", "Al", "Al", "Al", "Al", "Al", "Al", "N", "N", "N", "N", "N", "N", "N", "N", "Y", "Y", "Y", "Y", "Ge", "Ge", "Ge", "Ge", "Ge", "Y", "Y", "Y", "Ge", "Ge", "Ge", "Ge", "Ge", "Y", "Y", "Y", "Ge", "Ge", "Ge", "Ge", "Ge", "Y", "Y", "Y", "Ge", "Ge", "Ge"], "cartesian_positions_angstrom": [[-0.392, 1.145, -15.948], [-2.707, 6.516, -15.946], [-4.655, 4.099, -15.624], [-0.599, 4.158, -15.511], [3.722, 4.161, -15.519], [3.523, 7.388, -14.938], [-0.41, 7.386, -14.941], [-0.557, 1.072, -13.124], [-2.54, 6.455, -13.123], [1.555, 6.256, -13.088], [1.553, 3.178, -12.922], [-0.898, 4.116, -12.544], [4.004, 4.114, -12.549], [-4.655, 4.389, -12.426], [-0.079, 5.322, -10.32], [3.185, 5.321, -10.32], [1.553, 8.159, -10.316], [-3.194, 5.299, -10.26], [0.088, 10.68, -10.261], [1.552, 2.706, -10.235], [-1.601, 8.134, -10.26], [-1.504, 2.755, -10.258], [1.553, 6.276, -9.895], [-1.616, 6.29, -9.748], [4.721, 6.29, -9.749], [-0.024, 8.922, -9.607], [-3.081, 3.542, -9.606], [-4.659, 6.299, -9.607], [3.075, 3.591, -9.582], [0.031, 3.592, -9.58], [1.553, 6.282, -7.846], [-1.576, 6.286, -7.795], [4.681, 6.287, -7.796], [-0.011, 8.95, -7.729], [-3.095, 3.571, -7.728], [-4.659, 6.287, -7.723], [3.093, 3.588, -7.717], [0.013, 3.589, -7.716], [3.105, 5.409, -7.213], [0.001, 5.41, -7.213], [1.553, 8.048, -7.187], [-3.102, 5.374, -7.168], [-0.005, 10.753, -7.168], [-1.54, 2.68, -7.156], [-1.566, 8.06, -7.157], [1.553, 2.692, -7.12], [-3.102, 5.378, -5.265], [-1.556, 8.065, -5.262], [-1.55, 2.685, -5.262], [0.001, 5.394, -5.287], [1.553, 8.059, -5.277], [-0.004, -0.001, -5.265], [1.553, 2.692, -5.241], [3.105, 5.394, -5.287], [-4.659, 6.272, -4.678], [3.11, 3.599, -4.685], [-3.108, 3.582, -4.688], [-1.552, 6.275, -4.681], [0.002, 8.962, -4.688], [4.658, 6.274, -4.681], [-0.003, 3.599, -4.685], [1.553, 6.274, -4.686], [-4.659, 6.276, -2.781], [3.106, 3.586, -2.781], [-3.106, 3.586, -2.781], [-1.553, 6.276, -2.781], [0.0, 8.966, -2.781], [4.659, 6.276, -2.781], [0.0, 3.586, -2.781], [1.553, 6.276, -2.781], [-3.106, 5.38, -2.193], [-1.553, 8.069, -2.193], [-1.553, 2.69, -2.193], [0.0, 5.38, -2.193], [1.553, 8.069, -2.193], [0.0, 0.0, -2.193], [1.553, 2.69, -2.193], [3.106, 5.38, -2.193], [-3.106, 5.38, -0.294], [-1.553, 8.069, -0.294], [-1.553, 2.69, -0.294], [0.0, 5.38, -0.294], [1.553, 8.069, -0.294], [0.0, 0.0, -0.294], [1.553, 2.69, -0.294], [3.106, 5.38, -0.294], [-4.659, 6.276, 0.294], [3.106, 3.586, 0.294], [-3.106, 3.586, 0.294], [-1.553, 6.276, 0.294], [0.0, 8.966, 0.294], [4.659, 6.276, 0.294], [0.0, 3.586, 0.294], [1.553, 6.276, 0.294], [-4.659, 6.276, 2.193], [3.106, 3.586, 2.193], [-3.106, 3.586, 2.193], [-1.553, 6.276, 2.193], [0.0, 8.966, 2.193], [4.659, 6.276, 2.193], [0.0, 3.586, 2.193], [1.553, 6.276, 2.193], [-3.106, 5.38, 2.781], [-1.553, 8.069, 2.781], [-1.553, 2.69, 2.781], [0.0, 5.38, 2.781], [1.553, 8.069, 2.781], [0.0, 0.0, 2.781], [1.553, 2.69, 2.781], [3.106, 5.38, 2.781], [-3.103, 5.386, 4.688], [-1.552, 8.066, 4.685], [-1.555, 2.697, 4.676], [-0.005, 5.374, 4.684], [1.551, 8.072, 4.696], [0.001, 0.0, 4.682], [1.554, 2.691, 4.68], [3.108, 5.372, 4.683], [-4.66, 6.283, 5.269], [3.106, 3.577, 5.278], [-3.099, 3.596, 5.271], [-1.55, 6.277, 5.281], [-0.01, 8.971, 5.273], [4.66, 6.286, 5.249], [0.001, 3.577, 5.281], [1.55, 6.264, 5.243], [1.549, 6.25, 7.132], [4.666, 6.301, 7.135], [-4.66, 6.294, 7.168], [-3.111, 3.606, 7.179], [3.128, 3.565, 7.187], [-0.02, 8.96, 7.188], [-0.006, 3.574, 7.186], [-1.553, 6.287, 7.198], [3.134, 5.381, 7.685], [1.551, 8.044, 7.655], [-0.006, 0.025, 7.731], [-0.001, 5.358, 7.748], [-3.124, 5.409, 7.765], [-1.564, 2.693, 7.793], [-1.554, 8.06, 7.816], [1.553, 2.697, 7.811], [3.122, 5.404, 9.546], [1.549, 7.97, 9.522], [6.179, 5.365, 9.607], [0.049, 5.367, 9.648], [-3.123, 5.422, 9.673], [-1.667, 2.729, 9.708], [1.626, 2.752, 9.714], [-1.52, 8.057, 9.817], [0.084, 8.969, 10.141], [-3.23, 3.632, 10.171], [1.602, 6.228, 10.178], [3.144, 3.674, 10.302], [-1.529, 6.206, 10.3], [4.675, 6.278, 10.37], [-0.042, 3.566, 10.396], [-4.73, 6.28, 10.406], [1.44, 9.396, 11.943], [0.035, 1.936, 11.975], [3.339, 5.012, 12.313], [-1.108, 5.314, 12.421], [-0.981, 8.118, 13.15], [-2.609, 2.596, 13.186], [1.125, 4.075, 14.222], [-0.24, 9.976, 14.609], [-3.342, 4.483, 14.692], [1.262, 7.282, 14.994], [-2.777, 7.424, 15.277], [-0.961, 2.04, 15.427], [-0.838, 5.022, 15.575], [3.36, 4.987, 15.5], [-4.931, 6.305, 17.107], [-0.34, 6.712, 17.457], [2.903, 6.656, 17.437], [1.27, 4.106, 17.627], [-0.959, 9.663, 17.801], [-2.745, 4.266, 17.818], [-0.834, 1.867, 18.342], [-2.826, 7.237, 18.276], [1.271, 8.488, 19.635], [-0.157, 3.546, 20.2], [2.772, 3.502, 20.163], [-4.937, 6.246, 20.327], [-0.87, 6.426, 20.483], [3.377, 6.412, 20.484], [-0.864, 9.39, 20.776], [-2.792, 3.995, 20.782], [1.256, 5.298, 22.378]]}}, {"contact_face": "(10-10)", "contact_strains_percent": [3.2, -1.5], "area_angstrom2": 58.5, "formula": "Al63Ge28N63Y19", "electron_barrier_eV": 2.16, "hole_barrier_eV": 3.45, "interface_energy_J_per_m2": 1.61, "rough_electron_barrier_at_the_opposite_face_eV": 2.15, "k_mesh": [4, 4, 1], "largest_force_eV_per_angstrom": 0.085, "relaxation_settled": true, "thickest_mixed_layer_angstrom": 0.0, "contact_atoms": 47, "contact_atoms_over_3.6_angstrom_from_the_semiconductors": 37, "structure_from_the_learned_potential": {"lattice_angstrom": [[6.212, 5.38, 0.0], [-7.765, 2.69, 0.0], [-1.732, -1.308, 40.887]], "species": ["Ge", "Ge", "Ge", "Ge", "Y", "Y", "Y", "Y", "Ge", "Ge", "Ge", "Ge", "Al", "Al", "Al", "Al", "Al", "Al", "Al", "N", "N", "N", "N", "N", "N", "N", "Al", "Al", "Al", "Al", "Al", "Al", "Al", "N", "N", "N", "N", "N", "N", "N", "Al", "Al", "Al", "Al", "Al", "Al", "Al", "N", "N", "N", "N", "N", "N", "N", "Al", "Al", "Al", "Al", "Al", "Al", "Al", "N", "N", "N", "N", "N", "N", "N", "Al", "Al", "Al", "Al", "Al", "Al", "Al", "N", "N", "N", "N", "N", "N", "N", "Al", "Al", "Al", "Al", "Al", "Al", "Al", "N", "N", "N", "N", "N", "N", "N", "Al", "Al", "Al", "Al", "Al", "Al", "Al", "N", "N", "N", "N", "N", "N", "N", "Al", "Al", "Al", "Al", "Al", "Al", "Al", "N", "N", "N", "N", "N", "N", "N", "Al", "Al", "Al", "Al", "Al", "Al", "Al", "N", "N", "N", "N", "N", "N", "N", "Y", "Y", "Y", "Y", "Ge", "Ge", "Ge", "Ge", "Y", "Y", "Y", "Ge", "Ge", "Ge", "Ge", "Y", "Y", "Ge", "Ge", "Ge", "Ge", "Ge", "Ge", "Y", "Y", "Y", "Y", "Ge", "Ge", "Ge", "Ge", "Y", "Y", "Ge", "Ge"], "cartesian_positions_angstrom": [[3.333, 6.179, -15.121], [-0.551, 7.505, -15.062], [2.409, 3.567, -14.936], [-1.415, 4.937, -14.814], [-4.1, 3.474, -14.503], [-0.27, 2.144, -14.498], [1.055, 5.574, -13.156], [4.778, 4.209, -13.226], [-6.519, 2.822, -12.604], [2.136, 2.609, -12.655], [-2.601, 1.436, -12.636], [-1.525, 4.467, -12.349], [-4.702, 2.661, -10.308], [3.154, 5.415, -10.313], [-1.571, 2.706, -10.281], [-7.727, 2.698, -10.203], [-3.083, 5.35, -10.253], [-0.079, 5.323, -10.183], [1.588, 2.729, -10.166], [3.156, 3.63, -9.68], [-6.185, 3.61, -9.643], [1.522, 6.236, -9.771], [-0.003, 3.544, -9.63], [-1.519, 0.917, -9.683], [-3.16, 3.551, -9.696], [-1.569, 6.292, -9.623], [3.127, 3.603, -7.739], [-6.202, 3.588, -7.714], [1.55, 6.266, -7.764], [-0.004, 3.573, -7.709], [-1.548, 0.907, -7.741], [-3.121, 3.575, -7.747], [-1.561, 6.282, -7.704], [1.572, 2.697, -7.183], [3.107, 5.392, -7.195], [0.004, 5.377, -7.191], [-3.109, 5.368, -7.18], [-4.661, 2.669, -7.187], [-0.0, 0.01, -7.173], [-1.565, 2.691, -7.177], [-4.657, 2.682, -5.26], [-3.107, 5.374, -5.258], [-1.557, 2.69, -5.256], [0.004, 5.38, -5.26], [-0.0, 0.004, -5.253], [1.561, 2.692, -5.258], [3.106, 5.384, -5.264], [-6.209, 3.587, -4.696], [3.109, 3.59, -4.694], [-3.11, 3.583, -4.69], [-1.553, 6.275, -4.697], [-1.554, 0.897, -4.692], [0.001, 3.584, -4.698], [1.553, 6.273, -4.691], [-6.212, 3.586, -2.781], [3.106, 3.586, -2.781], [-3.106, 3.586, -2.781], [-1.553, 6.276, -2.781], [-1.553, 0.897, -2.781], [0.0, 3.586, -2.781], [1.553, 6.276, -2.781], [-4.659, 2.69, -2.193], [-3.106, 5.38, -2.193], [-1.553, 2.69, -2.193], [0.0, 5.38, -2.193], [0.0, 0.0, -2.193], [1.553, 2.69, -2.193], [3.106, 5.38, -2.193], [-4.659, 2.69, -0.294], [-3.106, 5.38, -0.294], [-1.553, 2.69, -0.294], [0.0, 5.38, -0.294], [0.0, 0.0, -0.294], [1.553, 2.69, -0.294], [3.106, 5.38, -0.294], [-6.212, 3.586, 0.294], [3.106, 3.586, 0.294], [-3.106, 3.586, 0.294], [-1.553, 6.276, 0.294], [-1.553, 0.897, 0.294], [0.0, 3.586, 0.294], [1.553, 6.276, 0.294], [-6.212, 3.586, 2.193], [3.106, 3.586, 2.193], [-3.106, 3.586, 2.193], [-1.553, 6.276, 2.193], [-1.553, 0.897, 2.193], [0.0, 3.586, 2.193], [1.553, 6.276, 2.193], [-4.659, 2.69, 2.781], [-3.106, 5.38, 2.781], [-1.553, 2.69, 2.781], [0.0, 5.38, 2.781], [0.0, 0.0, 2.781], [1.553, 2.69, 2.781], [3.106, 5.38, 2.781], [-4.653, 2.688, 4.67], [-3.108, 5.376, 4.669], [-1.553, 2.696, 4.668], [0.005, 5.379, 4.674], [-0.0, 0.0, 4.669], [1.553, 2.694, 4.673], [3.104, 5.375, 4.672], [-6.207, 3.588, 5.269], [3.109, 3.58, 5.297], [-3.105, 3.586, 5.299], [-1.556, 6.269, 5.271], [-1.559, 0.903, 5.268], [-0.004, 3.587, 5.295], [1.557, 6.278, 5.294], [-1.577, 0.907, 7.133], [-6.201, 3.606, 7.137], [-1.552, 6.252, 7.141], [1.564, 6.285, 7.179], [-0.01, 3.593, 7.182], [3.113, 3.565, 7.186], [-3.104, 3.588, 7.185], [6.203, 5.381, 7.687], [0.008, 5.397, 7.781], [1.536, 2.691, 7.788], [3.121, 5.362, 7.786], [-4.666, 2.712, 7.806], [-1.565, 2.674, 7.827], [-3.084, 5.367, 7.835], [-1.566, 8.065, 9.494], [0.054, 5.45, 9.659], [3.126, 5.276, 9.659], [1.478, 2.714, 9.672], [-4.705, 2.741, 9.686], [-1.551, 2.675, 9.715], [-3.057, 5.373, 9.739], [1.633, 6.31, 10.278], [-0.043, 3.656, 10.306], [3.093, 3.504, 10.312], [-6.293, 3.602, 10.338], [-1.502, 6.334, 10.361], [-1.554, 0.848, 10.413], [-3.111, 3.552, 10.513], [-3.381, 1.54, 12.062], [0.06, 0.029, 12.098], [-0.892, 4.371, 12.324], [-4.804, 5.058, 12.326], [1.635, 4.711, 13.975], [-2.475, 6.126, 14.086], [0.502, 2.181, 14.093], [-3.128, 3.54, 14.276], [-5.789, 2.196, 14.794], [3.063, 2.871, 16.143], [-0.785, 4.197, 16.134], [-2.053, 7.052, 16.363], [1.993, 5.655, 16.3], [0.401, 1.523, 16.616], [-3.396, 2.916, 16.754], [4.199, 6.086, 18.219], [0.311, 7.38, 18.254], [-2.602, 5.274, 18.231], [1.295, 3.995, 18.238], [0.425, 1.455, 19.86], [-3.468, 2.794, 19.871], [-1.988, 7.057, 20.152], [1.903, 5.702, 20.168], [-0.803, 4.203, 20.357], [3.082, 2.86, 20.349], [-1.961, 0.836, 22.078], [-5.853, 2.183, 22.074], [0.712, 2.292, 22.276], [-3.171, 3.63, 22.282], [1.581, 4.797, 22.54], [-2.314, 6.12, 22.49], [-0.862, 4.065, 24.13], [-4.729, 5.383, 24.135], [0.047, 0.371, 24.232], [-3.818, 1.756, 24.219]]}, "structure_relaxed_in_r2scan": {"lattice_angstrom": [[6.212, 5.38, 0.0], [-7.765, 2.69, 0.0], [-1.786, -1.84, 40.834]], "species": ["Ge", "Ge", "Ge", "Ge", "Y", "Y", "Y", "Y", "Ge", "Ge", "Ge", "Ge", "Al", "Al", "Al", "Al", "Al", "Al", "Al", "N", "N", "N", "N", "N", "N", "N", "Al", "Al", "Al", "Al", "Al", "Al", "Al", "N", "N", "N", "N", "N", "N", "N", "Al", "Al", "Al", "Al", "Al", "Al", "Al", "N", "N", "N", "N", "N", "N", "N", "Al", "Al", "Al", "Al", "Al", "Al", "Al", "N", "N", "N", "N", "N", "N", "N", "Al", "Al", "Al", "Al", "Al", "Al", "Al", "N", "N", "N", "N", "N", "N", "N", "Al", "Al", "Al", "Al", "Al", "Al", "Al", "N", "N", "N", "N", "N", "N", "N", "Al", "Al", "Al", "Al", "Al", "Al", "Al", "N", "N", "N", "N", "N", "N", "N", "Al", "Al", "Al", "Al", "Al", "Al", "Al", "N", "N", "N", "N", "N", "N", "N", "Al", "Al", "Al", "Al", "Al", "Al", "Al", "N", "N", "N", "N", "N", "N", "N", "Y", "Y", "Y", "Y", "Ge", "Ge", "Ge", "Ge", "Y", "Y", "Y", "Ge", "Ge", "Ge", "Ge", "Y", "Y", "Ge", "Ge", "Ge", "Ge", "Ge", "Ge", "Y", "Y", "Y", "Y", "Ge", "Ge", "Ge", "Ge", "Y", "Y", "Ge", "Ge"], "cartesian_positions_angstrom": [[3.508, 6.678, -15.05], [-0.373, 7.942, -14.991], [2.597, 3.976, -14.976], [-1.21, 5.367, -14.889], [-3.924, 3.975, -14.444], [-0.05, 2.598, -14.518], [1.252, 5.974, -13.097], [4.914, 4.652, -13.205], [-6.364, 3.17, -12.554], [2.263, 3.144, -12.591], [-2.36, 2.051, -12.606], [-1.495, 4.687, -12.504], [-4.691, 2.706, -10.351], [3.23, 5.317, -10.405], [-1.601, 2.669, -10.236], [-7.783, 2.688, -10.26], [-3.092, 5.455, -10.334], [-0.094, 5.329, -10.24], [1.582, 2.719, -10.17], [3.128, 3.593, -9.591], [-6.214, 3.598, -9.639], [1.555, 6.23, -9.868], [-0.024, 3.55, -9.657], [-1.543, 0.908, -9.608], [-3.152, 3.624, -9.717], [-1.547, 6.294, -9.598], [3.114, 3.591, -7.728], [-6.215, 3.58, -7.746], [1.567, 6.261, -7.844], [-0.01, 3.577, -7.745], [-1.557, 0.899, -7.737], [-3.124, 3.604, -7.791], [-1.558, 6.28, -7.724], [1.547, 2.686, -7.159], [3.095, 5.389, -7.167], [0.022, 5.382, -7.193], [-3.107, 5.375, -7.145], [-4.656, 2.665, -7.204], [-0.003, 0.004, -7.146], [-1.573, 2.703, -7.171], [-4.657, 2.678, -5.286], [-3.104, 5.375, -5.257], [-1.561, 2.696, -5.27], [0.009, 5.382, -5.28], [-0.001, 0.004, -5.257], [1.55, 2.688, -5.263], [3.098, 5.383, -5.269], [-6.205, 3.583, -4.682], [3.105, 3.587, -4.681], [-3.115, 3.582, -4.679], [-1.547, 6.276, -4.681], [-1.558, 0.9, -4.681], [-0.003, 3.59, -4.685], [1.552, 6.276, -4.678], [-6.212, 3.586, -2.781], [3.106, 3.586, -2.781], [-3.106, 3.586, -2.781], [-1.553, 6.276, -2.781], [-1.553, 0.897, -2.781], [0.0, 3.586, -2.781], [1.553, 6.276, -2.781], [-4.659, 2.69, -2.193], [-3.106, 5.38, -2.193], [-1.553, 2.69, -2.193], [0.0, 5.38, -2.193], [0.0, 0.0, -2.193], [1.553, 2.69, -2.193], [3.106, 5.38, -2.193], [-4.659, 2.69, -0.294], [-3.106, 5.38, -0.294], [-1.553, 2.69, -0.294], [0.0, 5.38, -0.294], [0.0, 0.0, -0.294], [1.553, 2.69, -0.294], [3.106, 5.38, -0.294], [-6.212, 3.586, 0.294], [3.106, 3.586, 0.294], [-3.106, 3.586, 0.294], [-1.553, 6.276, 0.294], [-1.553, 0.897, 0.294], [0.0, 3.586, 0.294], [1.553, 6.276, 0.294], [-6.212, 3.586, 2.193], [3.106, 3.586, 2.193], [-3.106, 3.586, 2.193], [-1.553, 6.276, 2.193], [-1.553, 0.897, 2.193], [0.0, 3.586, 2.193], [1.553, 6.276, 2.193], [-4.659, 2.69, 2.781], [-3.106, 5.38, 2.781], [-1.553, 2.69, 2.781], [0.0, 5.38, 2.781], [0.0, 0.0, 2.781], [1.553, 2.69, 2.781], [3.106, 5.38, 2.781], [-4.655, 2.686, 4.68], [-3.111, 5.375, 4.678], [-1.555, 2.698, 4.676], [0.002, 5.38, 4.685], [-0.0, 0.001, 4.68], [1.548, 2.693, 4.683], [3.104, 5.375, 4.681], [-6.206, 3.588, 5.259], [3.105, 3.58, 5.278], [-3.108, 3.586, 5.284], [-1.558, 6.272, 5.258], [-1.558, 0.906, 5.252], [-0.006, 3.588, 5.284], [1.558, 6.276, 5.281], [-1.574, 0.91, 7.137], [-6.203, 3.604, 7.15], [-1.553, 6.26, 7.149], [1.565, 6.281, 7.188], [-0.017, 3.593, 7.196], [3.109, 3.563, 7.186], [-3.11, 3.586, 7.19], [6.2, 5.388, 7.669], [0.005, 5.398, 7.747], [1.535, 2.693, 7.759], [3.126, 5.358, 7.747], [-4.67, 2.704, 7.777], [-1.574, 2.676, 7.798], [-3.088, 5.371, 7.792], [-1.573, 8.093, 9.496], [0.038, 5.443, 9.65], [3.135, 5.27, 9.638], [1.482, 2.718, 9.674], [-4.706, 2.71, 9.691], [-1.582, 2.68, 9.723], [-3.051, 5.382, 9.718], [1.634, 6.272, 10.221], [-0.055, 3.65, 10.245], [3.101, 3.502, 10.272], [-6.283, 3.609, 10.283], [-1.505, 6.349, 10.279], [-1.555, 0.854, 10.359], [-3.148, 3.572, 10.431], [-3.412, 1.355, 12.118], [0.125, -0.034, 12.12], [-0.682, 4.284, 12.388], [-4.69, 4.782, 12.211], [1.68, 4.629, 14.035], [-2.345, 6.025, 14.061], [0.74, 2.113, 14.082], [-2.922, 3.466, 14.217], [-5.634, 2.184, 14.766], [3.214, 2.817, 16.091], [-0.619, 4.169, 16.126], [-1.916, 7.013, 16.312], [2.171, 5.61, 16.283], [0.549, 1.484, 16.637], [-3.221, 2.864, 16.703], [4.349, 6.03, 18.221], [0.462, 7.35, 18.216], [-2.477, 5.27, 18.216], [1.441, 3.972, 18.229], [0.577, 1.457, 19.884], [-3.326, 2.798, 19.878], [-1.826, 7.037, 20.115], [2.07, 5.676, 20.133], [-0.65, 4.177, 20.358], [3.223, 2.835, 20.349], [-1.813, 0.813, 22.054], [-5.7, 2.153, 22.044], [0.869, 2.215, 22.354], [-3.033, 3.551, 22.309], [1.71, 4.731, 22.462], [-2.168, 6.048, 22.403], [-0.688, 4.106, 24.11], [-4.534, 5.447, 24.119], [0.1, 0.105, 24.213], [-3.748, 1.599, 24.212]]}}], "notes_on_the_results": {"notes": ["the search could add or remove atoms at the chemical potentials given, as if from a reservoir, and the interface energy includes what that gained; had the two crystals been their only source, with pure elements left over, the same cells would give 1.88 J/m², or less if those elements reacted in turn"]}, "run_times": ["structure search with the learned potential PET-MAD, 2 runs (173 to 189 atoms): 1,041 to 1,108 s each on 16 vCPUs (AMD EPYC).", "r²SCAN relaxation in our DFT code, 2 runs (173 to 189 atoms): 354 to 1,056 s each on 16 vCPUs (Intel Xeon).", "r²SCAN single point in our DFT code (189 atoms): 904 s on 16 vCPUs (Intel Xeon).", "r²SCAN single point in our DFT code (173 atoms): 151 s on 16 vCPUs (Intel Xeon)."]}